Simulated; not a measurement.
{"material": "amorphous Zn₀.₆Mg₀.₄O₁ on 4H-SiC", "family": "amorphous insulators on GaN and silicon carbide", "design": {"channel": "4H-SiC", "host": "Zn", "guest": "Mg", "share": 0.4, "nitrogen": 0}, "what": "one cell of amorphous Zn₀.₆Mg₀.₄O₁", "formula": "Mg28Zn42O70", "method": "Quenched from the melt with the learned potential PET-MAD, which also gave the vibrations, and relaxed with its cell in r²SCAN (our DFT code). The gap with vibrations is from one snapshot, so its difference from the gap at rest is noisy. A gap is at Γ. It passes over one filled level for every 20 anions, and up to as many empty ones that are spread over fewer than ten atoms. The optical permittivity is from r²SCAN in VASP.", "check_against_measurements": {"summary": "Barriers for holes were compared with 18 photoemission values from three groups, mostly of simple oxides on GaN. A change of insulator within one group's values was 0.63 eV off, against 1.03 eV for predicting no change, but among the metal oxides alone it was hardly better than predicting no change. Barriers for electrons failed the same check (1.6 eV off, no better than no change), and oxynitrides, the interface's own dipole and the other properties are unchecked.", "properties": {"barrier for holes": {"bar": "missed, with an error in a change of 0.63 eV, where 0.5 was allowed and predicting no change gives 1.03", "least_change_taken_as_resolved": "0.65 eV"}}, "failed": {"barrier for electrons": "an error in a change of 1.63 eV, against a bar of 0.50 and 1.60 for predicting no change"}}, "known_limit": "Against 12 measured cases on GaN and SiC, ten of this method's conduction edges were within about 0.8 eV, as often high as low. MgO's was about 3 eV too low, and that of an oxide of Al and Ti 1.5 eV too high. So a change in the barrier for electrons between insulators was no better than predicting none.", "caveats": ["By our own rule, a cell is partly crystallised if its cations' strongest Bragg peak is over half a perfect crystal's. Glassy ones have 0.15 to 0.4 of it, and some lie between.", "The hybrid's gaps of these glasses can miss those of real films by about 2 eV either way. Silica's is 9.9 eV against a measured 8.9 (Afanas'ev and Stesmans, 2000), and MgO's barriers on GaN are 2.3 eV for holes and 0.1 for electrons, against a measured 1.2 and 2.8 (Supardan and colleagues, 2019)."], "quench_ps": 14.7, "partly_crystallised": false, "density_g_cm3": 4.232, "optical_permittivity_zz": 3.402, "gap_ev": {"r2scan": 2.024, "hse06": 3.184, "dielectric_dependent_pbe0": 4.331, "dielectric_dependent_pbe0_with_vibrations": 4.064}, "cations": {"Mg": {"anions_around": 4.429, "median_bond_angstrom": 2.001}, "Zn": {"anions_around": 3.857, "median_bond_angstrom": 1.969}}, "largest_force_left_ev_angstrom": 0.032, "structure_from_learned_potential": {"lattice_angstrom": [[12.101, 0.0, 0.0], [0.0, 12.101, 0.0], [0.0, 0.0, 12.101]], "sites_fractional": [["O", 0.7468, 0.2963, 0.5289], ["Zn", 0.8097, 0.9146, 0.6321], ["Zn", 0.0272, 0.6208, 0.8026], ["Mg", 0.0022, 0.0816, 0.674], ["Zn", 0.2278, 0.5694, 0.6202], ["Zn", 0.813, 0.0117, 0.9054], ["Mg", 0.8031, 0.2421, 0.8092], ["Mg", 0.3846, 0.355, 0.0349], ["O", 0.5163, 0.117, 0.3334], ["O", 0.4256, 0.3107, 0.1948], ["O", 0.3501, 0.7576, 0.0931], ["O", 0.9576, 0.8561, 0.1503], ["O", 0.7902, 0.298, 0.9621], ["O", 0.9838, 0.708, 0.6783], ["Zn", 0.4755, 0.8652, 0.0698], ["Zn", 0.9077, 0.2831, 0.505], ["Zn", 0.5744, 0.2751, 0.2891], ["Zn", 0.4633, 0.1395, 0.4815], ["O", 0.7761, 0.6914, 0.1109], ["O", 0.9434, 0.2996, 0.344], ["Mg", 0.2622, 0.5806, 0.3785], ["Mg", 0.4803, 0.9474, 0.3171], ["O", 0.2002, 0.6146, 0.9655], ["O", 0.4597, 0.0754, 0.8176], ["Zn", 0.9522, 0.0033, 0.4581], ["Mg", 0.2881, 0.2871, 0.5164], ["O", 0.3051, 0.1183, 0.4913], ["O", 0.535, 0.8335, 0.2133], ["O", 0.2451, 0.1338, 0.9475], ["Mg", 0.6251, 0.3266, 0.915], ["Zn", 0.4306, 0.1458, 0.1988], ["Mg", 0.0367, 0.3869, 0.7092], ["O", 0.548, 0.4226, 0.3595], ["O", 0.1842, 0.9175, 0.0738], ["Zn", 0.8348, 0.9581, 0.1798], ["O", 0.1594, 0.3229, 0.6136], ["Zn", 0.2877, 0.7903, 0.6993], ["O", 0.9682, 0.9263, 0.6582], ["O", 0.5463, 0.8931, 0.9339], ["O", 0.3857, 0.6923, 0.3811], ["O", 0.9905, 0.1491, 0.5275], ["Mg", 0.1938, 0.0125, 0.8515], ["O", 0.6825, 0.1031, 0.9264], ["O", 0.1316, 0.5151, 0.7479], ["Zn", 0.0026, 0.1443, 0.887], ["Zn", 0.2564, 0.8412, 0.1987], ["O", 0.2152, 0.8721, 0.5778], ["O", 0.449, 0.8337, 0.6891], ["Mg", 0.2751, 0.0485, 0.0786], ["Mg", 0.0409, 0.8758, 0.2885], ["O", 0.0658, 0.2808, 0.8538], ["Zn", 0.7148, 0.145, 0.5316], ["Zn", 0.3796, 0.2017, 0.867], ["Mg", 0.5309, 0.0749, 0.972], ["O", 0.4493, 0.3057, 0.5444], ["O", 0.0706, 0.0339, 0.3358], ["O", 0.6482, 0.2646, 0.7616], ["Mg", 0.6764, 0.7596, 0.2171], ["Zn", 0.5655, 0.5431, 0.0221], ["Mg", 0.6572, 0.5305, 0.3019], ["O", 0.1899, 0.2896, 0.3811], ["Mg", 0.1448, 0.4827, 0.1874], ["Zn", 0.4639, 0.4688, 0.4989], ["Mg", 0.6648, 0.8363, 0.8386], ["O", 0.0391, 0.9912, 0.8922], ["Mg", 0.1294, 0.4138, 0.4759], ["O", 0.7802, 0.5575, 0.655], ["O", 0.0341, 0.7603, 0.9315], ["O", 0.5718, 0.1072, 0.5965], ["Mg", 0.9402, 0.4693, 0.3601], ["O", 0.3012, 0.5393, 0.2213], ["O", 0.2949, 0.3397, 0.8518], ["Mg", 0.2067, 0.7846, 0.9683], ["Zn", 0.7436, 0.5906, 0.8207], ["O", 0.2173, 0.3609, 0.0975], ["Mg", 0.759, 0.1743, 0.0585], ["Mg", 0.0572, 0.8077, 0.5718], ["O", 0.2669, 0.1318, 0.2135], ["Zn", 0.2357, 0.0542, 0.3501], ["O", 0.1075, 0.5055, 0.3439], ["Mg", 0.6151, 0.0936, 0.7658], ["O", 0.9709, 0.4421, 0.5337], ["O", 0.8808, 0.3679, 0.7515], ["O", 0.3215, 0.9213, 0.3269], ["Zn", 0.8116, 0.3059, 0.2603], ["O", 0.6346, 0.6948, 0.769], ["O", 0.2692, 0.8706, 0.8429], ["O", 0.8811, 0.1096, 0.7844], ["O", 0.2965, 0.4715, 0.4981], ["Zn", 0.4418, 0.6988, 0.2304], ["Zn", 0.5345, 0.7173, 0.441], ["Zn", 0.9292, 0.5852, 0.5967], ["O", 0.4127, 0.5052, 0.9776], ["O", 0.3291, 0.6328, 0.732], ["O", 0.6697, 0.6791, 0.3589], ["Zn", 0.2362, 0.0251, 0.5941], ["Zn", 0.5585, 0.2802, 0.6423], ["Mg", 0.8278, 0.7559, 0.4004], ["O", 0.8745, 0.0561, 0.0636], ["O", 0.6636, 0.4857, 0.9171], ["Zn", 0.5539, 0.9268, 0.6128], ["Zn", 0.0621, 0.6639, 0.3751], ["Zn", 0.8677, 0.5903, 0.1889], ["Zn", 0.0624, 0.1911, 0.3729], ["O", 0.5403, 0.8879, 0.4576], ["O", 0.7977, 0.463, 0.2664], ["Zn", 0.2551, 0.2881, 0.2373], ["Zn", 0.2015, 0.2521, 0.747], ["Zn", 0.8544, 0.4309, 0.9204], ["Zn", 0.0426, 0.6155, 0.0077], ["O", 0.5477, 0.5782, 0.1761], ["O", 0.4951, 0.2497, 0.9742], ["Zn", 0.8777, 0.7702, 0.0211], ["O", 0.1682, 0.6712, 0.505], ["Zn", 0.6822, 0.6717, 0.6044], ["O", 0.6981, 0.2249, 0.1996], ["Zn", 0.4268, 0.9154, 0.8285], ["Zn", 0.1745, 0.2856, 0.9686], ["O", 0.7932, 0.021, 0.4931], ["Mg", 0.4842, 0.6719, 0.7065], ["Mg", 0.2669, 0.8014, 0.4313], ["Zn", 0.321, 0.5973, 0.0695], ["O", 0.9112, 0.6286, 0.3611], ["O", 0.8216, 0.8537, 0.8905], ["Zn", 0.7754, 0.4044, 0.6389], ["O", 0.6764, 0.9484, 0.7194], ["O", 0.4371, 0.0273, 0.0933], ["Mg", 0.2755, 0.5185, 0.8483], ["O", 0.8975, 0.5763, 0.8931], ["Mg", 0.0282, 0.9505, 0.0456], ["O", 0.5338, 0.6039, 0.5644], ["Mg", 0.9691, 0.8536, 0.8081], ["O", 0.7522, 0.7961, 0.5397], ["O", 0.0047, 0.5341, 0.1297], ["O", 0.1653, 0.0955, 0.7153], ["Zn", 0.6919, 0.9175, 0.4264], ["O", 0.7649, 0.8798, 0.2903], ["O", 0.972, 0.8442, 0.4333], ["O", 0.1596, 0.7669, 0.301], ["Zn", 0.4409, 0.4649, 0.2445]]}, "structure_after_r2scan": {"lattice_angstrom": [[12.234, -0.192, 0.255], [-0.192, 12.143, -0.041], [0.255, -0.041, 12.018]], "sites_fractional": [["O", 0.7434, 0.2996, 0.5271], ["Zn", 0.8063, 0.9183, 0.6295], ["Zn", 0.0111, 0.6213, 0.8059], ["Mg", 0.0001, 0.0881, 0.694], ["Zn", 0.2233, 0.5717, 0.6246], ["Zn", 0.7864, 0.0037, 0.9084], ["Mg", 0.813, 0.2387, 0.8228], ["Mg", 0.3727, 0.3522, 0.0324], ["O", 0.512, 0.1232, 0.3303], ["O", 0.4211, 0.3122, 0.192], ["O", 0.3753, 0.7516, 0.0948], ["O", 0.9873, 0.8828, 0.1636], ["O", 0.7724, 0.306, 0.9678], ["O", 0.9784, 0.7139, 0.6846], ["Zn", 0.4957, 0.8738, 0.0675], ["Zn", 0.9072, 0.2872, 0.5166], ["Zn", 0.5713, 0.279, 0.2931], ["Zn", 0.4639, 0.1464, 0.4841], ["O", 0.7835, 0.6788, 0.111], ["O", 0.9453, 0.3009, 0.3514], ["Mg", 0.2643, 0.5835, 0.3801], ["Mg", 0.4887, 0.9533, 0.3095], ["O", 0.2193, 0.6298, 0.9683], ["O", 0.4591, 0.0873, 0.8049], ["Zn", 0.9606, 0.0017, 0.4785], ["Mg", 0.2879, 0.2926, 0.5256], ["O", 0.308, 0.1257, 0.4956], ["O", 0.5551, 0.8396, 0.2059], ["O", 0.2506, 0.1256, 0.9518], ["Mg", 0.6181, 0.3229, 0.907], ["Zn", 0.4284, 0.1503, 0.1975], ["Mg", 0.0305, 0.4017, 0.6982], ["O", 0.5462, 0.4258, 0.3562], ["O", 0.211, 0.8947, 0.064], ["Zn", 0.8599, 0.9617, 0.1702], ["O", 0.1577, 0.3292, 0.6238], ["Zn", 0.2863, 0.7931, 0.6904], ["O", 0.9642, 0.9339, 0.653], ["O", 0.5335, 0.8963, 0.9174], ["O", 0.3904, 0.6964, 0.3736], ["O", 0.9836, 0.157, 0.5459], ["Mg", 0.1892, 0.012, 0.8526], ["O", 0.6695, 0.1094, 0.9253], ["O", 0.1228, 0.5218, 0.7602], ["Zn", 0.9759, 0.11, 0.9346], ["Zn", 0.2697, 0.8322, 0.1991], ["O", 0.2144, 0.8756, 0.5755], ["O", 0.4482, 0.8371, 0.6725], ["Mg", 0.2778, 0.0405, 0.081], ["Mg", 0.0575, 0.8886, 0.3003], ["O", 0.0506, 0.2429, 0.8819], ["Zn", 0.7245, 0.1453, 0.5186], ["Zn", 0.3697, 0.2071, 0.8575], ["Mg", 0.5154, 0.0855, 0.9622], ["O", 0.4509, 0.3117, 0.5521], ["O", 0.0863, 0.038, 0.3658], ["O", 0.6618, 0.2692, 0.7522], ["Mg", 0.6933, 0.7643, 0.2145], ["Zn", 0.5564, 0.5382, 0.0173], ["Mg", 0.6609, 0.5315, 0.2967], ["O", 0.1909, 0.2911, 0.3887], ["Mg", 0.1425, 0.4732, 0.193], ["Zn", 0.4612, 0.47, 0.4986], ["Mg", 0.6511, 0.8368, 0.8222], ["O", 0.0392, 0.9688, 0.8948], ["Mg", 0.1301, 0.4146, 0.4771], ["O", 0.7688, 0.5507, 0.6456], ["O", 0.0122, 0.747, 0.9326], ["O", 0.5779, 0.1121, 0.5856], ["Mg", 0.9384, 0.4719, 0.3758], ["O", 0.2992, 0.531, 0.2248], ["O", 0.2799, 0.3393, 0.8574], ["Mg", 0.2776, 0.7837, 0.9638], ["Zn", 0.7215, 0.5892, 0.8035], ["O", 0.2112, 0.3522, 0.1035], ["Mg", 0.7425, 0.1799, 0.0619], ["Mg", 0.0574, 0.8109, 0.5747], ["O", 0.2666, 0.1282, 0.2145], ["Zn", 0.2483, 0.0556, 0.3571], ["O", 0.1023, 0.5097, 0.3477], ["Mg", 0.6174, 0.1016, 0.7572], ["O", 0.9753, 0.4387, 0.5449], ["O", 0.8829, 0.3712, 0.7618], ["O", 0.3306, 0.9224, 0.3237], ["Zn", 0.8168, 0.3049, 0.2713], ["O", 0.6209, 0.6946, 0.758], ["O", 0.274, 0.8766, 0.8323], ["O", 0.8751, 0.0996, 0.8012], ["O", 0.2948, 0.4734, 0.4987], ["Zn", 0.4614, 0.7017, 0.226], ["Zn", 0.537, 0.7228, 0.4341], ["Zn", 0.9157, 0.5988, 0.5866], ["O", 0.4072, 0.5019, 0.9761], ["O", 0.3248, 0.6365, 0.7317], ["O", 0.675, 0.68, 0.3533], ["Zn", 0.233, 0.0288, 0.5959], ["Zn", 0.5752, 0.2833, 0.627], ["Mg", 0.8368, 0.7571, 0.4017], ["O", 0.856, 0.0676, 0.0535], ["O", 0.6511, 0.4828, 0.9068], ["Zn", 0.5579, 0.9341, 0.5995], ["Zn", 0.0637, 0.6678, 0.3861], ["Zn", 0.8689, 0.564, 0.1584], ["Zn", 0.0623, 0.1928, 0.3908], ["O", 0.5491, 0.8917, 0.4448], ["O", 0.8075, 0.4674, 0.2724], ["Zn", 0.2543, 0.2839, 0.2418], ["Zn", 0.1765, 0.2533, 0.7607], ["Zn", 0.8285, 0.441, 0.9174], ["Zn", 0.07, 0.629, 0.0152], ["O", 0.5504, 0.5736, 0.1727], ["O", 0.4832, 0.2525, 0.966], ["Zn", 0.8467, 0.7267, 0.9742], ["O", 0.1758, 0.6717, 0.5084], ["Zn", 0.6793, 0.6661, 0.5907], ["O", 0.6992, 0.2342, 0.2094], ["Zn", 0.4264, 0.9299, 0.8065], ["Zn", 0.163, 0.2663, 0.9825], ["O", 0.7993, 0.0206, 0.4878], ["Mg", 0.4772, 0.6774, 0.6941], ["Mg", 0.2729, 0.8038, 0.4307], ["Zn", 0.3257, 0.5928, 0.0784], ["O", 0.9141, 0.6235, 0.4256], ["O", 0.8039, 0.8478, 0.8782], ["Zn", 0.7729, 0.3955, 0.6554], ["O", 0.6712, 0.9554, 0.7119], ["O", 0.4405, 0.0273, 0.0954], ["Mg", 0.2703, 0.5175, 0.8504], ["O", 0.8648, 0.5874, 0.8819], ["Mg", 0.0579, 0.8792, 0.0242], ["O", 0.53, 0.6076, 0.5542], ["Mg", 0.9585, 0.8527, 0.8012], ["O", 0.7489, 0.799, 0.5369], ["O", 0.0155, 0.5316, 0.1207], ["O", 0.1624, 0.0956, 0.7191], ["Zn", 0.7023, 0.9169, 0.416], ["O", 0.7846, 0.8777, 0.2844], ["O", 0.9789, 0.8413, 0.437], ["O", 0.1649, 0.7681, 0.3053], ["Zn", 0.4395, 0.4638, 0.2451]]}, "run_times": ["r²SCAN and HSE06 on the channel's crystal in our DFT code (8 atoms): 8 s on 16 vCPUs (Intel Xeon).", "melt, quench and vibrations of the glass with PET-MAD, 6 runs (140 atoms): 3,059 to 4,042 s each on 4 vCPUs (AMD EPYC).", "r²SCAN relaxation of the glass in our DFT code, 6 runs (140 atoms): 159 to 764 s each on 16 vCPUs (AMD EPYC, Intel Xeon).", "levels of the glass in our DFT code, once with HSE06 and twice with dielectric-dependent PBE0, 6 runs (140 atoms): 605 to 1,237 s each on 16 vCPUs (AMD EPYC, Intel Xeon).", "melt and quench of the insulator on the channel with PET-MAD, 10 runs (310 atoms): 1,336 to 2,126 s each on 16 vCPUs (AMD EPYC).", "r²SCAN relaxation of the stack in our DFT code, 10 runs (406 atoms): 309 to 1,459 s each on 16 vCPUs (AMD EPYC, Intel Xeon)."]}